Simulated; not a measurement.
{"formula": "LaGaSi2", "space_group": "P-3m1", "property": "orbital make-up of the electronic states", "method": {"name": "r²SCAN, with Löwdin's projections of the states", "program": "our DFT code", "known_error": "In our tests on 61 crystals, our DFT code and VASP agreed within 0.05 eV on a centre and 1 point on a share nine times in ten, but another choice of orbitals often changes a share by 10 to 60% of itself, and typically moves a centre by 0.1 eV, or by 0.3 for an early metal's d and 0.7 for a metal's p."}, "notes": ["Our DFT code projects the states on free atoms' orbitals, made orthogonal by Löwdin's method, and our own script averages over energy, so counts and shares are approximate.", "A shell's centre is the mean energy of the middle 80% of its filled states, over all its element's atoms, and its marks are the means around their 10% and 90% points. Its count includes its share of the bonds, so a formally empty shell has one too.", "Energies are from the Fermi level, and states are counted down to −12 eV, or −17 for La 5d, Ga 4s, Ga 4p and Si 3p. A shell may have gaps between its marks, so its centre is a mean and needn't be a level. Weight in a distant band can pull a mark far out, and the centre too.", "Densities of states are of both spins, and are converged to about 5%, except beside narrow peaks and in dips. Those at the Fermi level are averaged over about 0.1 eV, so beside a steep edge they take in its tail.", "The rest of the states lies in shells that aren't named, such as most elements' outer s, or in no orbital, as between the atoms. Most metals' empty p shells aren't projected on, so their neighbours' counts and shares take in part of that weight.", "The d shell of La is wide enough to take in part of the neighbours' states, so its weight in the filled states and at the Fermi level can be too high.", "The f shell of La is empty in the free atom, so its count is mixed in from other states, and its weight in the filled states and at the Fermi level depends much on the projection."], "values": {"filled_shells": {"La 5d": {"electrons_per_atom": 2.2, "centre_eV": -2.59, "lower_mark_eV": -7.9, "upper_mark_eV": -0.5}, "La 4f": {"electrons_per_atom": 0.2, "centre_eV": -1.59, "lower_mark_eV": -5.4, "upper_mark_eV": -0.2}, "Ga 4s": {"electrons_per_atom": 1.0, "centre_eV": -7.35, "lower_mark_eV": -10.9, "upper_mark_eV": -3.1}, "Ga 4p": {"electrons_per_atom": 1.9, "centre_eV": -4.47, "lower_mark_eV": -9.4, "upper_mark_eV": -1.6}, "Si 3p": {"electrons_per_atom": 2.8, "centre_eV": -3.43, "lower_mark_eV": -7.5, "upper_mark_eV": -1.1}}, "states_at_the_fermi_level_per_eV_per_atom": 0.38, "mean_states_per_eV_per_atom_in_ranges_from_the_fermi_level": {"−1.5 to 0 eV": 0.37, "−0.3 to 0 eV": 0.33, "0 to 0.3 eV": 0.46, "0 to 1.5 eV": 0.52}, "shares_at_the_fermi_level_percent": {"La 5d": 26, "Si 3p": 24, "Ga 4s": 14, "Ga 4p": 13, "La 4f": 8, "the rest": 15}, "states_at_the_fermi_level_per_eV_per_atom_of_its_element": {"La 5d": 0.4, "La 4f": 0.12, "Ga 4s": 0.22, "Ga 4p": 0.2, "Si 3p": 0.18}}, "structure": {"cell": {"a": 4.187, "c": 11.405}, "sites": [["La", "2c", 0, 0, 0.1854], ["Ga", "2d", "1/3", "2/3", 0.4114], ["Si", "2d", "1/3", "2/3", 0.0062], ["Si", "2d", "1/3", "2/3", 0.6365]], "relaxed_in": "r²SCAN", "starting_structure": "a calculated one from the Alexandria database"}, "ground_state": {"method": "r²SCAN", "program": "our DFT code", "energy_above_hull_meV_per_atom": 94, "magnetic_order": "none"}, "notes_on_the_results": {"notes": ["Within 1.5 eV of the Fermi level the density of states, per eV and atom and averaged over about 0.1 eV, is highest (0.86) at the upper end of that range. Within 1.5 eV of the Fermi level it is lowest (0.30) at −0.40 eV."]}, "run_times": {"this_property": ["Our DFT code, r²SCAN single point with density of states (8 atoms, 300 k-points, 1,944-point k-mesh for the density of states): 10 s on 16 vCPUs (AMD EPYC)."]}}